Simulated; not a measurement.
{"formula": "Ca5MnN5", "space_group": "Pbcm", "property": "electric field gradients and quadrupole couplings", "method": {"name": "r²SCAN", "program": "dft", "known_error": "In our tests on 74 crystals, none a known magnet or with a U, 83 quadrupole couplings lay typically 10% from the measured ones, but small ones can be far off, and in four salts with nearly degenerate d orbitals Fe's Mössbauer splittings were mostly 1.6 to 3 times too large."}, "notes": ["The gradients are for atoms at rest. Vzz is the tensor's principal value of largest size. A coupling is the size of eQVzz/h, for the isotope's tabulated quadrupole moment Q (Stone, IAEA, INDC(NDS)-0833, 2021). A site's number counts its element's sites in the structure's order.", "The gradients are those of the magnetic state, whose order, uneven filling of the orbitals or slight distortion can give a site a gradient or an asymmetry that the structure's symmetry forbids. Where it makes a site's atoms differ, the largest is given. An NQR line leaves out the hyperfine field of that order, which would split it.", "The remaining notes are on the crystal's structure and ground state.", "r²SCAN can choose the wrong magnetic order, or give one to a crystal that really has none."], "caution": "Some of these results are doubtful; see the notes after them.", "values": {"sites": {"Ca1": {"Vzz_1e21_V_per_m2": 6.85, "asymmetry": 0.68, "isotope": "43Ca", "quadrupole_coupling_size_MHz": 6.76, "highest_NQR_line_MHz": 1.38}, "Ca2": {"Vzz_1e21_V_per_m2": -3.79, "asymmetry": 0.7, "isotope": "43Ca", "quadrupole_coupling_size_MHz": 3.74, "highest_NQR_line_MHz": 0.76}, "Ca3": {"Vzz_1e21_V_per_m2": 5.36, "asymmetry": 0.77, "isotope": "43Ca", "quadrupole_coupling_size_MHz": 5.28, "highest_NQR_line_MHz": 1.06}, "Ca4": {"Vzz_1e21_V_per_m2": 3.59, "asymmetry": 0.84, "isotope": "43Ca", "quadrupole_coupling_size_MHz": 3.54, "highest_NQR_line_MHz": 0.703}, "Mn": {"Vzz_1e21_V_per_m2": -0.77, "asymmetry": 0.59, "Vzz_axis": "at 44° to its shortest bond (to N)", "isotope": "55Mn", "quadrupole_coupling_size_MHz": 6.11, "highest_NQR_line_MHz": 1.73}, "N1": {"Vzz_1e21_V_per_m2": -0.43, "asymmetry": 0.61, "isotope": "14N", "quadrupole_coupling_size_MHz": 0.214, "highest_NQR_line_MHz": 0.194}, "N2": {"Vzz_1e21_V_per_m2": -1.03, "asymmetry": 0.97, "isotope": "14N", "quadrupole_coupling_size_MHz": 0.511, "highest_NQR_line_MHz": 0.508}, "N3": {"Vzz_1e21_V_per_m2": 2.9, "asymmetry": 0.16, "isotope": "14N", "quadrupole_coupling_size_MHz": 1.43, "highest_NQR_line_MHz": 1.13}, "N4": {"Vzz_1e21_V_per_m2": 2.64, "asymmetry": 0.28, "isotope": "14N", "quadrupole_coupling_size_MHz": 1.3, "highest_NQR_line_MHz": 1.07}}}, "structure": {"cell": {"a": 5.971, "b": 16.453, "c": 6.74}, "sites": [["Ca", "4c", 0.0479, 0.25, 0], ["Ca", "4d", 0.1909, 0.0812, 0.25], ["Ca", "4d", 0.4862, 0.7366, 0.25], ["Ca", "8e", 0.2887, 0.5736, 0.0098], ["Mn", "4d", 0.2936, 0.4065, 0.25], ["N", "4d", 0.0212, 0.4477, 0.25], ["N", "4d", 0.1319, 0.6742, 0.25], ["N", "4d", 0.4879, 0.4892, 0.25], ["N", "8e", 0.3644, 0.1544, 0.5333]], "relaxed_in": "r²SCAN", "starting_structure": "a guess, made by putting other elements into another crystal's structure, and relaxing or resizing it with learned potentials"}, "ground_state": {"method": "r²SCAN", "program": "dft", "energy_above_hull_meV_per_atom": 0, "magnetic_order": "antiferromagnetic"}, "notes_on_the_results": {"notes": ["By Löwdin's projections, Mn's d orbitals hold 5.36 electrons, and dxy + dx²−y² − (dxz + dyz)/2 − dz² is +0.02, with z along the axis of Vzz. These counts move charge from anions to cations, so they compare only between sites with like neighbours, and to about 0.03 electron. A positive imbalance makes Vzz more positive, but uneven p orbitals, which aren't counted, often outweigh it.", "Where the asymmetry is near 1, Vzz's sign and axis say little.", "The remaining notes are on the crystal's structure and ground state.", "Without a U, the gap in r²SCAN of a compound with moments on an open d shell can be several times too narrow."]}, "run_times": {"this_property": ["r²SCAN single point with electric field gradients (44 atoms, 60 k-points, spin-polarised): 1.8 min on 16 vCPUs (AMD EPYC).", "r²SCAN single point (44 atoms, 60 k-points, spin-polarised): 2.3 min on 16 vCPUs (AMD EPYC).", "Together these used 66 vCPU-minutes."]}}